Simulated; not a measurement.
{"formula": "BN", "space_group": "P6_3/mmc", "property": "thermal expansion", "method": {"name": "harmonic phonons by finite displacements in r²SCAN+rVV10", "program": "Our DFT code for the forces and phonopy 4.13 for the interpolation, with our own scripts for the force constants and sums", "known_error": "In our tests of r²SCAN, 11 of 136 crystals with a measured structure had an imaginary mode, and in 7 crystals whose lowest mode was at 20i to 73i cm⁻¹, VASP's lay within 9 cm⁻¹ of it."}, "notes": ["The remaining notes are on the crystal's structure and ground state.", "The gap in r²SCAN+rVV10 is typically 20 to 30% too narrow, by our tests."], "structure": {"cell": {"a": 2.499, "c": 7.006}, "sites": [["B", "2c", "1/3", "2/3", 0.25], ["N", "2b", 0, 0, 0.25]], "relaxed_in": "r²SCAN+rVV10", "starting_structure": "a calculated one from the Materials Project"}, "values": {"mean_linear_expansion_at_300_K_1e-6_per_K": null}, "ground_state": {"method": "r²SCAN+rVV10", "program": "our DFT code", "energy_above_hull_meV_per_atom": 14, "magnetic_order": "none"}, "notes_on_the_results": {"notes": ["No expansion was calculated, since the quasi-harmonic approximation needs every phonon to be real.", "There are imaginary modes at 2 of the 14 wavevectors that were calculated. The lowest calculated mode is 48i cm⁻¹ at Γ. It has 57% of its kinetic energy on N and 43% on B, and moves the atoms mostly perpendicular to c. So the crystal would distort at 0 K, unless zero-point motion prevents it. Heat can make such a structure stable, which harmonic phonons can't show.", "The remaining notes are on the crystal's structure and ground state.", "The crystal lies 14 meV per atom above another structure of this formula, a measured one (COD 9008997) in space group P6_3/mmc too but with its atoms arranged differently."]}, "run_times": {"this_property": ["Our DFT code, r²SCAN+rVV10 single point, 16 runs: from 5 s (4 atoms, 432 k-points) to 12 s (12 atoms, 144 k-points) on 4 vCPUs (AMD EPYC), summing to 2.2 min.", "Our DFT code, r²SCAN+rVV10 single point, 18 runs (24 atoms, 72 k-points): 5 to 8 s each on 16 vCPUs (AMD EPYC), summing to 2.1 min.", "Our DFT code, r²SCAN DFPT permittivity and Born charges with their ground state (4 atoms, 324 k-points, further k-points of its own for the field's response): 5 s on 4 vCPUs (AMD EPYC).", "phonopy, phonon spectrum and thermal properties from given force constants (4 atoms): 2 s on 4 vCPUs (AMD EPYC).", "phonopy, phonon density of states from given force constants (4 atoms): 2 s on 4 vCPUs (AMD EPYC).", "Together these used 43 vCPU-minutes."]}}